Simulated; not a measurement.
{"formula": "Co7Rh3", "space_group": "C2/m", "property": "orbital make-up of the electronic states", "method": {"name": "r²SCAN, with Löwdin's projections of the states", "program": "our DFT code", "known_error": "In our tests on 61 crystals, our DFT code and VASP agreed within 0.05 eV on a centre and 1 point on a share nine times in ten, but another choice of orbitals often changes a share by 10 to 60% of itself, and typically moves a centre by 0.1 eV, or by 0.3 for an early metal's d and 0.7 for a metal's p."}, "notes": ["Our DFT code projects the states on free atoms' orbitals, made orthogonal by Löwdin's method, and our own script averages over energy, so counts and shares are approximate.", "A shell's centre is the mean energy of the middle 80% of its filled states, over all its element's atoms, and its marks are the means around their 10% and 90% points. Its count includes its share of the bonds, so a formally empty shell has one too.", "Energies are from the Fermi level, and states are counted down to −12 eV. A shell may have gaps between its marks, so its centre is a mean and needn't be a level. Weight in a distant band can pull a mark far out, and the centre too.", "Densities of states are of both spins, and are converged to about 5%, except beside narrow peaks and in dips. Those at the Fermi level are averaged over about 0.1 eV, so beside a steep edge they take in its tail.", "The rest of the states lies in shells that aren't named, such as most elements' outer s, or in no orbital, as between the atoms. Most metals' empty p shells aren't projected on, so their neighbours' counts and shares take in part of that weight.", "The remaining notes are on the crystal's structure and ground state.", "r²SCAN puts the magnetic metals Cr, Fe and Co too low in energy beside many of their compounds, so one that has been made can seem unstable, most of all where that element is among its competing phases.", "r²SCAN can give a metal moments that are too large, or that the real one lacks, and can choose the wrong order."], "caution": "The crystal's structure or ground state is in some doubt; see the notes after the results.", "structure": {"cell": {"a": 13.132, "b": 3.654, "c": 5.144, "beta": 102.19}, "sites": [["Co", "2a", 0, 0, 0], ["Co", "4i", 0.2002, 0, 0.5983], ["Co", "4i", 0.4011, 0, 0.6979], ["Co", "4i", 0.4015, 0, 0.1975], ["Rh", "2c", 0, 0, 0.5], ["Rh", "4i", 0.197, 0, 0.1067]], "relaxed_in": "r²SCAN", "starting_structure": "a calculated one from the Alexandria database"}, "values": {"filled_shells": {"Co 3d": {"electrons_per_atom": 7.7, "centre_eV": -2.94, "lower_mark_eV": -5.1, "upper_mark_eV": -0.9}, "Rh 4d": {"electrons_per_atom": 8.4, "centre_eV": -3.14, "lower_mark_eV": -5.5, "upper_mark_eV": -0.9}}, "states_at_the_fermi_level_per_eV_per_atom": 0.78, "mean_states_per_eV_per_atom_in_ranges_from_the_fermi_level": {"−1.5 to 0 eV": 1.19, "−0.3 to 0 eV": 0.76, "0 to 0.3 eV": 0.79, "0 to 1.5 eV": 1.12}, "shares_at_the_fermi_level_percent": {"Co 3d": 64, "Rh 4d": 24, "the rest": 12}, "states_at_the_fermi_level_per_eV_per_atom_of_its_element": {"Co 3d": 0.71, "Rh 4d": 0.62}}, "ground_state": {"method": "r²SCAN", "program": "our DFT code", "energy_above_hull_meV_per_atom": 28, "magnetic_order": "ferromagnetic"}, "notes_on_the_results": {"notes": ["Within 1.5 eV of the Fermi level the density of states, per eV and atom and averaged over about 0.1 eV, is highest (1.78) at −1.20 eV. Within 1.5 eV of the Fermi level it is lowest (0.74) at −0.30 eV.", "The remaining notes are on the crystal's structure and ground state.", "The ground state leaves out spin–orbit coupling, which is strong on Rh, and can change or remove the moments, and with them the order and any gap."]}, "run_times": {"this_property": ["Our DFT code, r²SCAN single point with density of states (10 atoms, 700 k-points, 4,693-point k-mesh for the density of states, spin-polarised): 1.9 min on 16 vCPUs (AMD EPYC)."]}}